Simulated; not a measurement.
{"formula": "YZr3F15", "space_group": "C2/c", "property": "spin–orbit splittings at the band edges", "method": {"name": "r²SCAN with spin–orbit coupling", "program": "dft", "known_error": "In our tests on 11 semiconductors with no atom heavier than tellurium, r²SCAN's split-off energies were typically 5% under the measured ones (in Carrier and Wei, arXiv:cond-mat/0403409), while its gaps are usually too narrow, and its spin splittings have had only one test against measurement (Sakano et al., arXiv:1205.3005)."}, "notes": ["The bands, and so the gap, were made self-consistent with spin–orbit coupling, with no atom moved.", "The crystal has an inversion, which with time reversal keeps every level twofold, so no band's spins are split.", "Coordinates of k are in the reciprocal axes of the conventional cell.", "The remaining notes are on the crystal's structure and ground state.", "The gap of a halide in r²SCAN is typically 25 to 35% too narrow, by our tests."], "structure": {"cell": {"a": 10.419, "b": 12.389, "c": 8.096, "beta": 106.06}, "sites": [["Y", "4e", 0, 0.1779, 0.25], ["Zr", "4e", 0, 0.7535, 0.25], ["Zr", "8f", 0.2121, 0.4661, 0.3262], ["F", "4e", 0, 0.4678, 0.25], ["F", "8f", 0.0263, 0.2545, 0.003], ["F", "8f", 0.1263, 0.0631, 0.1481], ["F", "8f", 0.1414, 0.3639, 0.7794], ["F", "8f", 0.1418, 0.1317, 0.7797], ["F", "8f", 0.1493, 0.1022, 0.4707], ["F", "8f", 0.1535, 0.3091, 0.3177], ["F", "8f", 0.1648, 0.4843, 0.0543]], "relaxed_in": "r²SCAN", "starting_structure": "a calculated one from the Alexandria database"}, "values": {"r²SCAN_gap_without_the_coupling_eV": 6.57, "r²SCAN_gap_with_the_coupling_eV": 6.57, "valence_top_at": "Γ", "conduction_bottom_at": "zone-boundary point k = (0, 1, 0)", "valence_spin_splitting_meV": 0, "valence_spin_splitting_coefficient_α_eV_Å": 0, "conduction_spin_splitting_meV": 0, "conduction_spin_splitting_coefficient_α_eV_Å": 0}, "ground_state": {"method": "r²SCAN", "program": "dft", "energy_above_hull_meV_per_atom": 1, "magnetic_order": "none"}, "notes_on_the_results": {"notes": ["Without the coupling, neither edge is a threefold level that lies clear of the other bands, so no split-off energy is given."]}, "run_times": {"this_property": ["r²SCAN+SOC single point with band energies (38 atoms, 24 k-points, with a search for the band edges over many further k-points): 36 s on 16 vCPUs (AMD EPYC)."]}}